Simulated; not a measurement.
{"formula": "Hg4SiS6", "space_group": "Cc", "property": "Bader charges", "method": {"name": "r²SCAN, with Bader's analysis of the density", "program": "our DFT code", "known_error": "In our tests on over 100 crystals, our DFT code's and VASP's mean charges of an element differed by 0.01 e in the median, and by about 0.3 e at most, in perchlorates, where our DFT code's match a calculation with all the electrons."}, "notes": ["Sites are numbered by element in the order of the structure's list, and are given only where an element's atoms differ by 0.05 e or more.", "A Bader charge is not an oxidation state: in a salt it's usually smaller, and in an alloy it also counts how the atoms share the space.", "Our own script averages the atoms' charges, and gives any maximum of the density on a bond between two like atoms of a non-metal or metalloid to those atoms.", "The values leave out spin–orbit coupling."], "caution": "The crystal's structure or ground state is in some doubt; see the notes after the results.", "values": {"mean_charges_e": {"Hg": 0.63, "Si": 2.7, "S": -0.87}, "charges_of_unlike_sites_e": {"S1": -0.98, "S2": -1.02, "S3": -1.07, "S4": -0.55, "S5": -1.06, "S6": -0.56}, "mean_basin_volumes_Å3": {"Hg": 23.6, "Si": 5.5, "S": 27.1}}, "structure": {"cell": {"a": 12.466, "b": 7.19, "c": 12.462, "beta": 109.94}, "sites": [["Hg", "4a", 0, 0.0579, 0], ["Hg", "4a", 0.1292, 0.3056, 0.3461], ["Hg", "4a", 0.313, 0.3789, 0.6941], ["Hg", "4a", 0.3334, 0.0953, 0.0076], ["Si", "4a", 0.0612, 0.2324, 0.755], ["S", "4a", 0.1082, 0.4722, 0.6783], ["S", "4a", 0.1323, 0.2696, 0.9353], ["S", "4a", 0.1323, 0.0069, 0.207], ["S", "4a", 0.3187, 0.2548, 0.5051], ["S", "4a", 0.3812, 0.2592, 0.2043], ["S", "4a", 0.4415, 0.2607, 0.8854]], "relaxed_in": "r²SCAN", "starting_structure": "a measured one from the Crystallography Open Database"}, "ground_state": {"method": "r²SCAN", "program": "our DFT code", "energy_above_hull_meV_per_atom": 13, "magnetic_order": "none"}, "notes_on_the_results": {"notes": ["The remaining notes are on the crystal's structure and ground state.", "Without spin–orbit coupling, a narrow gap in r²SCAN of a compound of Sb, Te, Hg or Tl can be too wide as well as too narrow."]}, "run_times": {"this_property": ["Our DFT code, r²SCAN single point with Bader charges (22 atoms, 81 k-points): 27 s on 16 vCPUs (AMD EPYC)."]}}